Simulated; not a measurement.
{"formula": "BaBi2O6", "space_group": "P-31m", "property": "point defect", "of": {"defect": "Bi vacancy"}, "method": {"name": "HSE06 supercell at one k-point, with the atoms held where r²SCAN left them after a search in PBEsol, and corrected for its size", "program": "VASP 6.6.1, with our DFT code for the band gap and the permittivities, and pydefect 0.10.1 for the correction", "known_error": "This sort of defect wasn't checked systematically, but donors' levels deeper than 0.1 eV were 0.3 eV from measured ones on average, and anion vacancies' 0.5 eV."}, "notes": ["Charges from +3 to −5 were calculated, in a supercell of 54 atoms whose images lie 9.7 Å apart. There, at one mean-value k-point, away from Γ, VASP relaxed 76 defect structures with PBEsol, and then, with r²SCAN, the best at each charge that the defect held. A relaxation stops, often at its first step in the second functional, once it is predicted to gain under 4 meV more in the first or 8 meV in the second, and that gain is counted. One that runs out of steps may have up to 50 meV left. The size correction (after Kumagai and Oba) uses a static permittivity of 8.3 to 13.0 by axis.", "At a charge of −3 or above, the vacancy's holes can bond the anions around it in many ways. So further starting structures brought those anions together, or moved one towards the empty site. The most promising new structures, if any, were also relaxed in r²SCAN, and count where it finds them clearly lower. A still lower one isn't ruled out.", "Each charge's spin was chosen at a k-point that splits degenerate levels, and in PBEsol unless another came close there, so a higher one may be the true one. Only the nearest neighbours are listed, so longer bonds may be left out.", "The remaining notes are on the crystal's structure and ground state.", "The gap in r²SCAN is typically 20 to 30% too narrow, by our tests."], "caution": "Some of these results are doubtful; see the notes after them.", "structure": {"cell": {"a": 5.606, "c": 5.779}, "sites": [["Ba", "1a", 0, 0, 0], ["Bi", "2d", "1/3", "2/3", 0.5], ["O", "6k", 0.3805, 0, 0.295]], "relaxed_in": "r²SCAN", "starting_structure": "a calculated one, made by putting other elements into a structure from the Materials Project or the Crystallography Open Database and relaxing it with the learned potential PET-OMat"}, "values": {"host_band_gap_eV": 2.82, "stable_charges": [3, 2, 1, 0], "transition_levels": [{"charges": "+3/+2", "above_valence_band_eV": 1.17, "below_conduction_band_eV": 1.64}, {"charges": "+2/+1", "above_valence_band_eV": 1.27, "below_conduction_band_eV": 1.54}, {"charges": "+1/0", "above_valence_band_eV": 1.99, "below_conduction_band_eV": 0.83}]}, "ground_state": {"method": "r²SCAN", "program": "our DFT code", "energy_above_hull_meV_per_atom": 0, "magnetic_order": "none"}, "notes_on_the_results": {"notes": ["VASP then ran HSE06 on four of the defect's structures and on the perfect cell, with the atoms held. Those are the states that were stable in r²SCAN or might become so, and the hybrid hasn't tested any other charge. The valence-band top is the perfect cell's highest level, moved by r²SCAN's step from its k-point to the true top, and the gap of 2.8 eV is HSE06's by our DFT code. These values leave out spin–orbit coupling, which widens the ground state's gap by 0.03 eV.", "As the Fermi level rises through the gap, the defect's charge goes from +3 to +2, then +1, then 0. (+3/+2) lies 1.17 eV above the valence-band top and 1.64 eV below the conduction-band bottom. (+2/+1) lies 1.27 eV above the valence-band top and 1.54 eV below the conduction-band bottom. (+1/0) lies 1.99 eV above the valence-band top and 0.83 eV below the conduction-band bottom. No negative state was found to be stable in the gap.", "Counting from the valence-band top, the study from r²SCAN's energies, in the same gap, has (+3/+2) at 0.99 eV; (+2/+1) at 1.60 eV; (+1/0) at 1.93 eV.", "At a charge of 0, with one unpaired electron and 91% of the atoms' spin on four O, one O atom nearby moves 1.8 Å, and then has 2 O at 1.33 to 1.40 Å, while 2 other O atoms move 0.9 to 1.5 Å, and 5 atoms have between them formed 3 O–O bonds of 1.24 to 1.40 Å. At a charge of +1, with two unpaired electrons and 79% of the atoms' spin on four O, one O atom nearby moves 1.8 Å, and then has 2 O at 1.33 to 1.40 Å, while 2 other O atoms move 0.9 to 1.7 Å, and 6 atoms have between them formed 4 O–O bonds of 1.33 to 1.42 Å. At a charge of +2, with three unpaired electrons and 74% of the atoms' spin on five O, one O atom nearby moves 3.0 Å, into the empty site, and then has 1 O at 1.27 Å, while 4 other O atoms move 1.6 to 2.9 Å, and 6 atoms have between them formed 3 O–O bonds of 1.27 to 1.33 Å. At a charge of +3, with four unpaired electrons and 78% of the atoms' spin on six O, one O atom nearby moves 3.1 Å, into the empty site, and then has 1 O at 1.23 Å, while 4 other O atoms move 1.6 to 3.0 Å, and 6 atoms have between them formed 3 O–O bonds of 1.23 to 1.28 Å.", "At a charge of 0, HSE06 leaves a force of 2.2 eV/Å, net of any in the perfect cell, on an atom, so that state might gain up to some tenths of an eV by relaxing.", "In r²SCAN another spin lay about as low at a charge of +3, +2 and +1. The hybrid wasn't run with that spin, so such a charge may be more stable than it seems here.", "The charge +2 is stable by only 0.05 eV, which is within this method's error, so it may not be stable at all. In such a compound of Bi, HSE06's gap may be too wide as well as too narrow, and the levels' depths err with it.", "The remaining notes are on the crystal's structure and ground state.", "Learned potentials relaxed some other structures of this formula and put them higher, and DFT didn't calculate them, so one may still be lower."]}, "run_times": {"this_property": ["Our DFT code, HSE06 single point with band energies (9 atoms, 4×4×4 k-mesh, bands at 2 k-points): 25 s on 16 vCPUs (AMD EPYC).", "Our DFT code, r²SCAN single point with band energies (9 atoms, 5×5×5 k-mesh, bands at 4 k-points): 10 s on 4 vCPUs (AMD EPYC).", "Our DFT code, r²SCAN DFPT Γ-point phonons, permittivity and Born charges with their ground state (9 atoms, 5×5×5 k-mesh, further k-points of its own for the field's response): 27 s on 16 vCPUs (AMD EPYC).", "pydefect, finite-size charge corrections, 95 runs: 2 to 3 s each on 4 vCPUs, summing to 3.5 min.", "Its runs, timed or not, include those on the perfect crystal, and the semilocal search for the defect's structures."]}}